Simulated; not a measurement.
{"formula": "LiScGe", "space_group": "P-62m", "property": "optical response and colour of a metal", "method": {"name": "r²SCAN", "program": "dft", "known_error": "In our tests on 21 metals, its reflectance near 633 nm missed the measured one by 4 percentage points in the median, but by 19 to 28 in copper, TiN and AuAl₂, and in an earlier test by 38 in VN."}, "notes": ["The spectrum is that of independent particles, without local fields or spin–orbit coupling. The free electrons' damping isn't calculated, but taken as 0.1 eV. The transitions between bands are smeared by 0.1 eV, and their lifetimes, which would smooth peaks and dips, are left out.", "A reflectance is a flat surface's at normal incidence, and the colour is that of its mirror reflection in daylight. They and ε are means over polarisations. The film is free-standing and has that mean ε, and the sunlight is AM1.5G. The sphere is far smaller than the wavelength, and a value for a range is a mean over photon energy."], "caution": "Some of these results are doubtful; see the notes after them.", "values": {"unscreened_plasma_energy_of_free_electrons_eV": null, "polarisation_of_plasmon_and_onset": "none, as they are those of the mean ε", "lowest_plasmon_eV": null, "interband_onset_eV": null, "reflectance_percent": {"450 nm": 56, "550 nm": 52, "633 nm": 53, "650 nm": 53}, "permittivity_at_633_nm": {"ε1": 9.4, "ε2": 25}, "interband_ε2": {"0.5 eV": 10, "0.75 eV": 9.4, "1 eV": 16, "1.25 eV": 21, "1.5 eV": 21, "2 eV": 25, "3 eV": 11, "5 eV": 7.1}, "colour_CIELAB": {"L*": 78, "a*": 1, "b*": -3, "C*": 3}, "sunlight_absorbed_by_an_opaque_piece_percent": 49, "daylight_through_a_10_nm_film_percent": 20, "width_of_hyperbolic_range_eV": 0.0, "absorption_of_a_small_sphere_in_water_um2_per_um3": {"400 to 700 nm": 14, "700 to 1350 nm": 3.3}, "mean_interband_ε2_from_800_to_2500_nm": 15}, "structure": {"cell": {"a": 6.679, "c": 4.061}, "sites": [["Li", "3f", 0.2341, 0, 0], ["Sc", "3g", 0.5693, 0, 0.5], ["Ge", "1b", 0, 0, 0.5], ["Ge", "2c", "1/3", "2/3", 0]], "relaxed_in": "r²SCAN", "starting_structure": "a calculated one from the Open Quantum Materials Database"}, "ground_state": {"method": "r²SCAN", "program": "dft", "energy_above_hull_meV_per_atom": 0, "magnetic_order": "none"}, "notes_on_the_results": {"notes": ["In this method it is a semimetal, whose few free carriers depend on how the Fermi level is smeared. Their plasma energy comes out about 1.3 eV (1.1 across c and 1.7 along c), which is too rough to count as a value, and the plasmon gets none either.", "Up to 8 eV, the mean ε₂ of the transitions between bands has local peaks of 25 at 1.9 eV and 8.9 at 4.4 eV. It is already over 1 at 0.3 eV, the lowest energy that is looked at, so no onset is given.", "Between 0.5 and 5 eV, a small sphere of it in water absorbs with its most prominent peak at 3.84 eV, where its cross-section for each volume is 54 μm² per μm³ and ε is −1.9 + 6.6i for the polarisation that absorbs most. By 5 eV that cross-section has risen further, to 67. The sphere's plasmon needs ε₁ near −3.5 and a small ε₂.", "From 5.08 eV to 5.65 eV, ε₁ is negative for one polarisation and positive for another, and that is the widest of several such stretches. But to count as hyperbolic it has to be larger in size than ε₂ in both, and no such range is 0.05 eV wide. Within that stretch it comes nearest at 5.32 eV, where ε is −1.6 + 5.8i across c and 1.8 + 6.1i along c."]}, "run_times": {"this_property": ["r²SCAN single point with independent-particle optics (9 atoms, 539 k-points, 105 bands, k·p interpolation between the k-points): 1.7 min on 4 vCPUs (Intel Xeon)."]}}